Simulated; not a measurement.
{"formula": "Na2AgAs", "space_group": "Cmcm", "property": "phonon spectrum", "method": {"name": "harmonic phonons by finite displacements in r²SCAN", "program": "The DFT code for the forces and phonopy 4.13 for the interpolation, with our own scripts for the force constants and sums", "known_error": "In our tests of r²SCAN on insulators without moments, the highest optical frequency at Γ, without any longitudinal shift, was typically 1.3% from the measured one (91 crystals) and the entropy at 298 K 1.2% (62), with nine in ten within about 6 and 4%, but one soft polar mode was 30% too low."}, "notes": ["The force constants are from frozen waves at 6 distinct wavevectors, on a superlattice that is at least 11 Å across.", "The LO–TO splitting is from Born charges and ε∞ found by perturbation theory with r²SCAN.", "The optical frequencies at Γ are without the shift of the longitudinal modes.", "The sums over the modes are given whether or not the crystal survives to each temperature, and leave out anharmonicity and thermal expansion.", "An instability between the calculated wavevectors could be missed, as could a weak one to a uniform strain.", "The Debye temperature is that of a Debye spectrum with the same mean frequency, and can lie far from the usual one, which rests on the sound waves.", "The dispersion's lines are in the reciprocal axes of the conventional cell, and run from Γ up to the wave that doubles the primitive cell. A point with * is interpolated, which is least sure for the lowest branches, and can make a real mode imaginary. At ζ = 0 the longitudinal modes have their shift for that direction.", "Wavevectors q are in the reciprocal axes of the conventional cell.", "The remaining notes are on the crystal's structure and ground state.", "A measured crystal that otherwise matches it is reported with a distortion to a lower symmetry, which the calculated one lacks."], "structure": {"cell": {"a": 8.776, "b": 7.395, "c": 5.595}, "sites": [["Na", "8g", 0.1765, 0.355, 0.25], ["Ag", "4a", 0, 0, 0], ["As", "4c", 0, 0.7135, 0.25]], "relaxed_in": "r²SCAN", "starting_structure": "a measured one from the Crystallography Open Database"}, "values": {"has_imaginary_modes": false, "highest_frequency_cm-1": 255, "optical_frequencies_at_gamma_cm-1": [63, 66, 83, 88, 88, 111, 115, 117, 122, 130, 132, 139, 140, 162, 163, 168, 177, 179, 182, 210, 243], "highest_longitudinal_frequency_at_gamma_cm-1": 255, "frequencies_at_zone_boundary_cm-1": {"q = (1, 0, 0)": [42, 46, 61, 64, 65, 67, 70, 99, 109, 112, 125, 126, 138, 139, 143, 148, 150, 156, 159, 183, 191, 195, 220, 239], "q = (0, 0, 1/2)": [42, 42, 59, 59, 80, 80, 97, 97, 105, 105, 117, 117, 134, 134, 136, 136, 164, 164, 173, 173, 185, 185, 231, 231], "q = (1/2, 1/2, 0)": [45, 53, 61, 65, 71, 83, 84, 87, 103, 110, 117, 130, 131, 134, 140, 148, 149, 153, 168, 183, 190, 199, 201, 248], "q = (1/2, 1/2, 1/2)": [54, 54, 58, 58, 92, 92, 95, 95, 103, 103, 112, 112, 126, 126, 142, 142, 158, 158, 171, 171, 199, 199, 223, 223], "q = (1, 0, 1/2)": [60, 60, 65, 65, 91, 91, 100, 100, 107, 107, 113, 113, 119, 119, 153, 153, 153, 153, 161, 161, 196, 196, 226, 226]}, "dispersion_cm-1": {"(ζ, 0, 0)": {"ζ = 0": [0, 0, 0, 63, 65, 83, 88, 88, 111, 115, 117, 122, 130, 132, 140, 144, 162, 163, 177, 179, 182, 202, 210, 243], "ζ = 1/4*": [13, 17, 37, 63, 66, 85, 88, 91, 105, 111, 123, 123, 128, 132, 140, 146, 157, 162, 173, 180, 188, 199, 212, 242], "ζ = 1/2*": [25, 32, 58, 62, 66, 79, 87, 102, 103, 111, 123, 124, 126, 134, 140, 149, 151, 161, 163, 181, 193, 197, 215, 240], "ζ = 3/4*": [37, 42, 62, 64, 65, 73, 74, 100, 112, 112, 121, 126, 135, 137, 140, 149, 150, 157, 159, 183, 193, 195, 218, 239], "ζ = 1": [42, 46, 61, 64, 65, 67, 70, 99, 109, 112, 125, 126, 138, 139, 143, 148, 150, 156, 159, 183, 191, 195, 220, 239]}, "(0, ζ, 0)": {"ζ = 0": [0, 0, 0, 63, 65, 83, 88, 88, 111, 115, 122, 127, 130, 132, 139, 159, 162, 163, 168, 177, 179, 183, 210, 255], "ζ = 1/4*": [10, 29, 42, 62, 67, 78, 88, 98, 98, 112, 123, 131, 132, 133, 135, 153, 159, 160, 168, 181, 182, 189, 208, 254], "ζ = 1/2*": [30, 46, 61, 64, 72, 75, 81, 90, 104, 112, 122, 125, 131, 135, 146, 150, 152, 155, 165, 183, 183, 200, 205, 250], "ζ = 3/4*": [46, 51, 55, 61, 69, 72, 74, 100, 101, 113, 122, 132, 135, 138, 140, 150, 152, 155, 159, 184, 185, 198, 214, 244], "ζ = 1": [42, 46, 61, 64, 65, 67, 70, 99, 109, 112, 125, 126, 138, 139, 143, 148, 150, 156, 159, 183, 191, 195, 220, 239]}, "(0, 0, ζ)": {"ζ = 0": [0, 0, 0, 63, 66, 83, 88, 108, 111, 115, 117, 122, 130, 132, 139, 140, 162, 163, 168, 177, 182, 199, 210, 243], "ζ = 1/8*": [11, 19, 30, 62, 67, 83, 88, 104, 110, 116, 117, 121, 128, 133, 140, 140, 160, 165, 169, 177, 182, 195, 214, 242], "ζ = 1/4*": [22, 36, 56, 57, 69, 82, 85, 98, 109, 115, 115, 125, 127, 130, 141, 144, 155, 168, 171, 176, 184, 189, 220, 239], "ζ = 3/8*": [33, 50, 51, 64, 81, 81, 85, 96, 101, 115, 120, 121, 125, 132, 140, 143, 156, 171, 171, 173, 184, 186, 226, 236], "ζ = 1/2": [42, 42, 59, 59, 80, 80, 97, 97, 105, 105, 117, 117, 134, 134, 136, 136, 164, 164, 173, 173, 185, 185, 231, 231]}}, "density_of_states": {"bin_width_cm-1": 20, "percent_of_modes": [0, 2, 10, 10, 11, 14, 13, 13, 9, 8, 5, 3, 2]}, "mean_frequency_cm-1": 127, "mean_frequency_by_element_cm-1": {"Na": 137, "Ag": 101, "As": 133}, "debye_temperature_of_the_mean_frequency_K": 244, "widest_gap_cm-1": 0, "zero_point_energy_meV_per_atom": 23.6, "vibrational_free_energy_meV_per_atom": {"50 K": 23, "100 K": 17, "200 K": -8, "298 K": -44, "600 K": -199, "1000 K": -464}, "vibrational_entropy_J_per_K_mol_atoms": {"50 K": 5.7, "100 K": 15.9, "200 K": 30.6, "298 K": 40.1, "600 K": 57.2, "1000 K": 69.8}, "isochoric_heat_capacity_J_per_K_mol_atoms": {"50 K": 10.4, "100 K": 18.7, "200 K": 23.1, "298 K": 24.1, "600 K": 24.7, "1000 K": 24.9}, "isochoric_specific_heat_at_298_K_J_per_g_K": 0.421, "mean_on_site_force_constant_N_per_m": {"Na": 28, "Ag": 89, "As": 93}, "rms_displacement_along_one_axis_at_298_K_Å": {"Na": 0.16, "Ag": 0.128, "As": 0.116}, "rms_displacement_along_one_axis_at_0_K_Å": {"Na": 0.077, "Ag": 0.046, "As": 0.047}, "rms_displacement_by_axis_at_298_K_Å": {"Na": {"a": 0.148, "b": 0.158, "c": 0.172}, "Ag": {"a": 0.154, "b": 0.122, "c": 0.103}, "As": {"a": 0.13, "b": 0.1, "c": 0.117}}}, "ground_state": {"method": "r²SCAN", "program": "dft", "energy_above_hull_meV_per_atom": 0, "magnetic_order": "none"}, "notes_on_the_results": {"notes": ["The zone's boundary is listed only where a wave doubles the cell. The softest mode there has 76% of its kinetic energy on Ag and 24% on As, and moves the atoms mostly along c. Ag moves furthest.", "The spectrum has no gap wider than 6 cm⁻¹.", "The remaining notes are on the crystal's structure and ground state.", "The crystal's relaxation began in space group C222_1 with 8 atoms in the primitive cell, and ended within 0.03 Å of the higher symmetry of space group Cmcm.", "At its size, the gap in r²SCAN is typically 20 to 40% too narrow, by our tests, and can be under half the real one."]}, "run_times": {"this_property": ["r²SCAN single point, 11 runs (8 atoms, 192 k-points): 15 to 40 s each on 4 vCPUs (AMD EPYC), summing to 6.2 min.", "r²SCAN single point, 28 runs (16 atoms, 96 k-points): 15 to 32 s each on 16 vCPUs, summing to 8.7 min.", "r²SCAN DFPT permittivity and Born charges with their ground state (8 atoms, 144 k-points, 480-point k-mesh for the density and further k-points of its own for the field's response): 37 s on 16 vCPUs (AMD EPYC).", "phonopy, phonon spectrum and thermal properties from given force constants (8 atoms): 2 s on 4 vCPUs (AMD EPYC).", "phonopy, phonon density of states from given force constants (8 atoms): 1 s on 4 vCPUs (AMD EPYC).", "phonopy, phonon dispersion from given force constants (8 atoms): 2 s on 4 vCPUs (AMD EPYC).", "Together these used 2.9 vCPU-hours."]}}